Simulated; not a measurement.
{"title": "Selective deposition: binding and first reactions of SiMe₂(C₂H₄CF₃)(NMe₂) [(dimethylamino)dimethyl(3,3,3-trifluoropropyl)silane] on methylated amorphous SiO₂ (a model of SiOCH), with 2.8 Si–CH₃ and 1.4 OH per nm²", "notation": "A star marks what is bound to the surface. Me is methyl, C₂H₄CF₃ is 3,3,3-trifluoropropyl and NMe₂ is dimethylamido.", "series": [{"series": "Selective deposition: SiMe₂(C₂H₄CF₃)(NMe₂) [(dimethylamino)dimethyl(3,3,3-trifluoropropyl)silane] on each surface", "what_changes": "the surface"}, {"series": "Selective deposition: each inhibitor on methylated amorphous SiO₂ (a model of SiOCH), with 2.8 Si–CH₃ and 1.4 OH per nm²", "what_changes": "the inhibitor"}], "method": {"slab": "The slab was cut from a glass that the learned potential PET-MAD-S 1.6 quenched from the melt, and that r²SCAN+rVV10 relaxed to zero stress. Its lower part is held, and the cut bonds there are capped with H or OH. That potential chose which silanols to condense, and CH₃ then took the place of four of the six OH that were left. One OH lies in the open, and the other is sheltered, on a Si that also bears a CH₃. r²SCAN+rVV10 relaxed that, and found none of a learned potential's annealed forms lower. For this record DFT relaxed all but the 34 held atoms of the slab's 109 (Si₂₉C₄H₂₀O₅₆), in a periodic cell of 12.05 by 12.04 Å at 91° (1.45 nm²) that is 32.5 Å high.", "dft": "Plane-wave PAW DFT, with a cutoff of 570 eV (around which the plane waves fade out), the Γ point alone, Gaussian smearing of 0.01 eV and a dipole correction. Each gas is one molecule in a box, at the same cutoff. Structures were converged on r²SCAN+rVV10's own forces, to 0.03 eV/Å unless a doubt says otherwise, by our optimiser, in which a learned potential only chooses the next point. Each energy is then a single point with a search for lower electronic states, magnetic ones included. The values in HSE06-D3(BJ), optB88-vdW, rev-vdW-DF2 and ωB97M-V are such single points on r²SCAN+rVV10's structures, and not those methods' own minima or saddles.", "search_for_poses": "Poses of the whole molecule were proposed by the learned potential PET-MAD-S 1.6.0 and another learned potential, from 240 starts and by brief heating. DFT relaxed 7 of the lowest. The bound state is the lowest that stayed whole, of those and of the reactions' own starts, and a lower one may exist.", "search_for_reactions": "The sorts of reaction were chosen by rule, from the molecule's groups and the face's sites. Each was searched with the potential PET-MAD (PET-MAD-S 1.6, learned from r²SCAN without spin), with D3(BJ) added, from many docked starts at a few sites of each kind and from the lowest poses, by climbing from half-made bonds and by driving them. A second search with a learned potential proposed further paths. DFT followed the likeliest paths of the likeliest sorts, going by their tops and by how firmly their products are held. A product is its own path's, and a lower one may lie at another site. A saddle has a negative curvature in DFT, and was followed down on both sides. No barrier was searched for between the gas, the bound state and a path's own start. A lower path, or another reaction altogether, may exist.", "warnings": "The optimiser's points go through the program's interface for dynamics, which can warn of a trajectory's energy whenever the search jumps to an unrelated structure. A real change of electronic state at a given structure shows against its single point, and is then listed as a doubt.", "states": "All of these are r²SCAN+rVV10's, unless a key names another method. An atom's number is its place in the cell, and a bonded neighbour is any atom within about 1.3 times the sum of the covalent radii, which at a saddle can be a mere contact. Energies count from the surface before the step, with any arriving gas far away. An imaginary wavenumber is from DFT's curvature along a direction that the optimiser's model gave, so its size is a lower limit. A slab's gap and edges are those of the whole thin slab at its k-points, surface states and underside included, so they aren't the material's own. Where a molecule has no bound empty level, its LUMO is a state of its box. The dipole is the whole cell's, and is positive where its positive end is on top. Lists of vibrations hold the other atoms still, and so can give a smaller imaginary one. Positions are those of the molecule and the atoms that hold it, with the vacuum along +z."}, "known_errors": ["This method's transition states missed our check against measurements: r²SCAN+rVV10 put 18 of 19, mostly of small molecules on silicon and metals, lower against the gas than experiments do, and was off by 0.38 eV on average (76% of their mean size, or 3.7 decades in a rate at 250 °C), and rev-vdW-DF2 by 0.30 eV (59%). A second check judged r²SCAN+rVV10's mean errors by pass marks that we fixed beforehand. Its measurements are mostly of small molecules, and its desorptions mostly of weakly bound ones, near 200 K. The 55 free-energy barriers to desorption from metals were 22% off, mostly too high, which passes, but is no better than guessing one value for all (rev-vdW-DF2 was 30% off, mostly too low, and misses). Without Au and Ag r²SCAN+rVV10's error is 32%, which would miss. The 31 on bare oxides and graphite were 18% off, which passes (rev-vdW-DF2 was 29% off, and misses). The 20 prefactors of desorption were 1.5 decades off, mostly too high, which only just passes, but is no better than guessing one value for all. The 16 free-energy barriers to a first reaction on metals were 26% off, mostly too low, which misses (rev-vdW-DF2 was 26% off, mostly too low, and misses). The 14 free-energy barriers to a layer's decomposition on metals were 51% off, mostly too high, which misses, and is no better than guessing one value for all (rev-vdW-DF2 was 50% off, and misses). The worst was four times too high, in a perfect layer that left its fragments no free site, and 3 more layers gave no value. The 10 chances that a precursor reacts at a collision were 4.2 decades off, too high in 8, which misses, and is no better than guessing one value for all (rev-vdW-DF2 was 4.0 decades off, too high in 8, and misses). About half of those references are our estimates from the dose that saturates a face, whereas the calculation is for its best site. The 12 chances that H₂ or CH₄ reacts at a collision with a metal were 1.6 decades off, too high in 12, which passes (rev-vdW-DF2 was 1.0 decades off, too high in 10, and passes). The 43 full layers' densities were 27% off, which misses. On metals the outcome was right for 42 of 43 molecules that react on heating, and 18 of 27 that leave whole, which misses. Another 5 of its slowest cases hadn't ended. No rate was checked for a precursor of Mo, Ru or Hf, on a native oxide, or for any precursor on a layer.", "In r²SCAN+rVV10, 39 bound states moved by 0.02 eV on average (1% of the binding), and by 0.2 eV at most. The tops of 34 fastest reactions moved by 0.11 eV (11% of the barrier): four were lower by 0.1 to 0.5 eV, and three were higher, the worst by 0.8 and 1.2 eV. Once a slower reaction's top fell by 0.5 eV, which made it the fastest. Both searches share their potentials and their rules for sites, so they can miss the same path.", "Outside the rates, energies are electronic ones, extrapolated to no smearing, with no zero-point, thermal or entropy terms and no spin–orbit coupling. They hold for this slab and coverage, and the slab's size wasn't varied for this case.", "The face is one ideal slab, without steps, defects or impurities other than any that its description names, and it carries one such molecule in each cell.", "These are calculated steps on ideal slabs, and no forecast of whether or where a film grows, even where the methods agree. A rule that we built on such steps called 22 of 50 published cases of selective deposition rightly (44%), where always saying “no selectivity” gets 25.", "The SiOCH slab may not be in its lowest form. "], "doubts": ["This is one patch of 1.5 nm² of one glass, whose sites differ from each other and from other patches'. It has strained small rings, and hollows about 5 Å deep. Its methyls are all on top, where a real low-k film also has them inside, and often pores."], "binding": {"value": {"quantity": "adsorption energy, which is negative where it binds. With its sign turned it's the barrier to desorption, if none lies in the way of adsorption", "eV": {"r²SCAN+rVV10": -0.93, "HSE06-D3(BJ)": -0.96, "optB88-vdW": -1.15, "rev-vdW-DF2": -0.88, "ωB97M-V": -0.91}, "agreement": "The slab's 5 methods with dispersion agree on the sign, and span 0.27 eV, or 29% of r²SCAN+rVV10's value."}, "relaxed_poses_above_the_lowest_in_r²SCAN+rVV10_eV": "0.00, 0.00, 0.02, 0.23, 0.25, 0.28, 0.30. These are the relaxations' own energies, before any search for a lower magnetic state.", "held_by": "1 hydrogen bond between its N and the face's H", "shortest_distances_Å": {"its N to the face's H": 1.65}, "states": {"the surface alone": {"bonded_neighbours_Å": {"H107": "O106 0.96"}, "bader_charges_e": {"H107": 0.61}, "gap_eV": {"r²SCAN+rVV10": 6.29, "HSE06-D3(BJ)": 7.33}, "band_edges_from_the_vacuum_eV": {"r²SCAN+rVV10": {"highest_filled": -7.73, "lowest_empty": -1.43}, "HSE06-D3(BJ)": {"highest_filled": -8.57, "lowest_empty": -1.24}}, "dipole_e_Å": -0.13}, "the free molecule": {"bonded_neighbours_Å": {"Si110": "N130 1.73, C115 1.87, C111 1.87, C124 1.88", "N130": "C131 1.45, C129 1.45, Si110 1.73"}, "bader_charges_e": {"Si110": 3.01, "N130": -1.52}, "homo_lumo_gap_eV": {"r²SCAN+rVV10": 4.96, "HSE06-D3(BJ)": 5.33}}, "the bound molecule": {"bonded_neighbours_Å": {"H107": "O106 1.01", "Si110": "N130 1.76, C115 1.86, C111 1.87, C124 1.88", "N130": "C131 1.46, C129 1.46, Si110 1.76"}, "bader_charges_e": {"H107": 0.63, "Si110": 3.0, "N130": -1.49, "sum over the atoms from the gas": 0.07}, "gap_eV": {"r²SCAN+rVV10": 4.95, "HSE06-D3(BJ)": 5.79}, "dipole_e_Å": 0.36}}, "vibrations": {"method": "r²SCAN+rVV10, harmonic, with imaginary wavenumbers written as negative", "moving_atoms": "C7H17F3NSi", "zero_point_energy_less_the_reactants_eV": 0.04, "wavenumbers_per_cm": [3110, 3109, 3100, 3099, 3098, 3096, 3092, 3057, 3052, 3051, 3033, 3018, 3016, 3006, 2968, 2962, 2714, 1515, 1498, 1489, 1476, 1467, 1458, 1456, 1454, 1448, 1445, 1440, 1431, 1383, 1335, 1280, 1274, 1268, 1257, 1216, 1209, 1191, 1168, 1149, 1121, 1116, 1071, 1052, 1043, 976, 949, 896, 855, 848, 823, 787, 746, 709, 699, 687, 654, 636, 590, 544, 531, 408, 388, 368, 365, 343, 268, 246, 227, 206, 205, 191, 163, 158, 148, 136, 124, 96, 81, 76, 60, 42, 36, 32, 26, 20, 15]}, "positions_Å": "O106 11.34 0.96 15.73; H107 11.42 0.35 16.53; Si110 12.03 0.80 19.05; C111 12.01 0.21 20.83; H112 11.01 -0.10 21.13; H113 12.33 1.00 21.51; H114 12.68 -0.64 20.98; C115 10.87 2.24 18.82; H116 10.79 2.51 17.77; H117 9.87 2.03 19.20; H118 11.25 3.10 19.37; F119 15.67 3.31 17.61; C120 15.44 2.16 16.92; F121 15.68 2.43 15.63; F122 16.39 1.28 17.33; C123 14.05 1.64 17.15; C124 13.79 1.28 18.61; H125 13.36 2.40 16.78; H126 13.93 0.77 16.49; H127 14.48 0.49 18.93; H128 14.03 2.15 19.24; C129 12.43 -1.63 17.80; N130 11.52 -0.49 17.95; C131 10.13 -0.94 18.05; H132 12.13 -2.23 16.93; H133 13.45 -1.29 17.63; H134 12.42 -2.29 18.68; H135 9.46 -0.08 18.07; H136 9.95 -1.55 18.95; H137 9.88 -1.55 17.18"}, "reactions": [{"sort": "exchange of its NMe₂ with the face's O–H", "equation": "O–H* + SiMe₂(C₂H₄CF₃)(NMe₂) → O–SiMe₂(C₂H₄CF₃)* + HNMe₂", "reacting_bonds": {"where_the_path's_search_began": "at an OH bonded to one Si, with that group's own hydrogen", "bonds_to_form": ["H107–N130", "Si110–O106"], "bonds_to_break": ["O106–H107"], "bonds_free_to_break_or_stay": ["Si110–N130"]}, "outcome": "One saddle was found on the path.", "values": [{"quantity": "barrier, from the bound molecule to the highest saddle", "eV": {"r²SCAN+rVV10": 0.51, "HSE06-D3(BJ)": 0.56, "optB88-vdW": 0.44, "rev-vdW-DF2": 0.5, "ωB97M-V": 0.45}, "agreement": "The slab's 5 methods with dispersion span 0.12 eV, or 24% of r²SCAN+rVV10's value."}, {"quantity": "energy of the highest saddle, from the reactants apart", "eV": {"r²SCAN+rVV10": -0.42, "HSE06-D3(BJ)": -0.39, "optB88-vdW": -0.72, "rev-vdW-DF2": -0.38, "ωB97M-V": -0.46}, "agreement": "The slab's 5 methods with dispersion agree on the sign, and span 0.34 eV, or 81% of r²SCAN+rVV10's value."}, {"quantity": "reaction energy with all the products on the surface, from the reactants apart", "eV": {"r²SCAN+rVV10": -1.58, "HSE06-D3(BJ)": -1.65, "optB88-vdW": -1.84, "rev-vdW-DF2": -1.44, "ωB97M-V": -1.63}, "agreement": "The slab's 5 methods with dispersion agree on the sign, and span 0.40 eV, or 25% of r²SCAN+rVV10's value."}, {"quantity": "reaction energy with the by-product in the gas, from the reactants apart", "eV": {"r²SCAN+rVV10": -1.23, "HSE06-D3(BJ)": -1.27, "optB88-vdW": -1.38, "rev-vdW-DF2": -1.11, "ωB97M-V": -1.26}, "agreement": "The slab's 5 methods with dispersion agree on the sign, and span 0.27 eV, or 22% of r²SCAN+rVV10's value."}, {"quantity": "desorption energy of the by-product, which includes the surface's relaxation afterwards, with no barrier searched for", "eV": {"r²SCAN+rVV10": 0.36, "HSE06-D3(BJ)": 0.37, "optB88-vdW": 0.46, "rev-vdW-DF2": 0.33, "ωB97M-V": 0.37}, "agreement": "The slab's 5 methods with dispersion agree on the sign, and span 0.13 eV, or 36% of r²SCAN+rVV10's value."}], "states": [{"state": "the path's start", "is": "a minimum", "energy_eV": -0.93, "lengths_Å": {"H107–N130": 1.65, "Si110–O106": 3.4, "O106–H107": 1.01, "Si110–N130": 1.76}, "bonded_neighbours_Å": {"O106": "H107 1.01, Si71 1.60", "H107": "O106 1.01", "Si110": "N130 1.76, C115 1.86, C111 1.87, C124 1.88", "N130": "C131 1.46, C129 1.46, Si110 1.76"}, "bader_charges_e": {"O106": -1.51, "H107": 0.63, "Si110": 3.0, "N130": -1.49, "sum over the atoms from the gas": 0.07}, "gap_eV": {"r²SCAN+rVV10": 4.96, "HSE06-D3(BJ)": 5.79}, "dipole_e_Å": 0.36}, {"state": "the saddle", "is": "a saddle", "energy_eV": -0.42, "lengths_Å": {"H107–N130": 1.06, "Si110–O106": 2.43, "O106–H107": 1.6, "Si110–N130": 1.88}, "angles_deg": {"O106–H107–N130": 132, "Si110–N130–H107": 93, "H107–O106–Si110": 63, "N130–Si110–O106": 68}, "imaginary_wavenumber_per_cm": 95, "bonded_neighbours_Å": {"O106": "Si71 1.57", "H107": "N130 1.06", "Si110": "C115 1.86, C124 1.88, C111 1.89, N130 1.88", "N130": "H107 1.06, C129 1.48, C131 1.48, Si110 1.88"}, "bader_charges_e": {"O106": -1.59, "H107": 0.51, "Si110": 2.97, "N130": -1.37}, "gap_eV": {"r²SCAN+rVV10": 5.32, "HSE06-D3(BJ)": 6.12}, "dipole_e_Å": 0.54}, {"state": "the path's end", "is": "a minimum", "energy_eV": -1.58, "lengths_Å": {"H107–N130": 1.01, "Si110–O106": 1.65, "O106–H107": 5.39, "Si110–N130": 5.09}, "bonded_neighbours_Å": {"O106": "Si71 1.59, Si110 1.65", "H107": "N130 1.01", "Si110": "O106 1.65, C111 1.85, C115 1.86, C124 1.87", "N130": "H107 1.01, C129 1.45, C131 1.45"}, "bader_charges_e": {"O106": -1.7, "H107": 0.36, "Si110": 3.06, "N130": -1.03}, "gap_eV": {"r²SCAN+rVV10": 3.73, "HSE06-D3(BJ)": 4.69}, "dipole_e_Å": -0.14}, {"state": "the surface after the step", "is": "a minimum", "lengths_Å": {"Si110–O106": 1.64}, "bonded_neighbours_Å": {"O106": "Si71 1.59, Si110 1.64", "Si110": "O106 1.64, C111 1.86, C115 1.86, C124 1.88"}, "bader_charges_e": {"O106": -1.7, "Si110": 3.06}, "gap_eV": {"r²SCAN+rVV10": 5.93, "HSE06-D3(BJ)": 6.81}, "band_edges_from_the_vacuum_eV": {"r²SCAN+rVV10": {"highest_filled": -7.1, "lowest_empty": -1.18}, "HSE06-D3(BJ)": {"highest_filled": -7.77, "lowest_empty": -0.95}}, "dipole_e_Å": 0.05}, {"state": "the leaving gas", "is": "a molecule of C₂H₇N", "lengths_Å": {"H107–N130": 1.01}, "bonded_neighbours_Å": {"H107": "N130 1.01", "N130": "H107 1.01, C129 1.45, C131 1.45"}, "bader_charges_e": {"H107": 0.34, "N130": -1.03}, "homo_lumo_gap_eV": {"r²SCAN+rVV10": 5.14, "HSE06-D3(BJ)": 5.59}}], "vibrations_at_its_top": {"method": "r²SCAN+rVV10, harmonic, with imaginary wavenumbers written as negative", "moving_atoms": "C7H17F3NOSi", "zero_point_energy_less_the_reactants_eV": 0.11, "wavenumbers_per_cm": [3142, 3138, 3134, 3125, 3121, 3117, 3113, 3098, 3079, 3057, 3047, 3041, 3034, 3026, 3010, 2995, 2786, 1524, 1510, 1496, 1489, 1474, 1465, 1458, 1453, 1452, 1443, 1442, 1436, 1426, 1370, 1322, 1281, 1272, 1263, 1259, 1226, 1215, 1206, 1147, 1126, 1121, 1062, 1044, 1041, 1039, 924, 892, 883, 860, 841, 823, 788, 738, 716, 696, 664, 655, 625, 563, 536, 531, 446, 390, 371, 358, 336, 329, 305, 289, 254, 224, 218, 209, 198, 195, 170, 160, 137, 132, 113, 96, 83, 61, 46, 43, 38, 32, 15, -93]}, "positions_Å": {"the saddle": "Si71 10.40 0.71 14.54; O106 11.36 0.76 15.77; H107 11.94 -0.57 16.46; Si110 11.91 0.89 18.13; C111 12.22 0.57 19.97; H112 11.43 -0.03 20.43; H113 12.23 1.53 20.49; H114 13.18 0.09 20.19; C115 10.24 1.72 18.11; H116 10.26 2.54 17.39; H117 9.46 1.05 17.76; H118 9.97 2.09 19.09; F119 15.19 3.84 16.43; C120 15.26 2.54 16.04; F121 15.73 2.54 14.78; F122 16.21 1.97 16.82; C123 13.94 1.84 16.16; C124 13.44 1.83 17.60; H125 13.23 2.32 15.49; H126 14.09 0.83 15.77; H127 14.25 1.48 18.26; H128 13.25 2.86 17.92; C129 13.24 -1.60 17.81; N130 12.00 -0.87 17.47; C131 10.80 -1.70 17.73; H132 13.27 -2.54 17.25; H133 14.11 -1.00 17.54; H134 13.26 -1.81 18.88; H135 9.93 -1.18 17.32; H136 10.68 -1.86 18.80; H137 10.91 -2.66 17.22", "the surface after the step": "Si71 10.33 0.70 14.49; O106 11.22 0.91 15.79; Si110 11.98 0.73 17.24; C111 12.54 -1.03 17.40; H112 11.70 -1.73 17.28; H113 12.99 -1.22 18.38; H114 13.28 -1.29 16.64; C115 10.80 1.21 18.59; H116 10.45 2.23 18.46; H117 9.93 0.55 18.60; H118 11.28 1.14 19.57; F119 15.08 4.09 16.10; C120 15.38 2.79 15.84; F121 16.02 2.78 14.66; F122 16.29 2.43 16.78; C123 14.17 1.90 15.85; C124 13.45 1.90 17.20; H125 13.52 2.24 15.05; H126 14.53 0.90 15.58; H127 14.14 1.62 17.99; H128 13.10 2.91 17.43"}}], "rates": {"about": "Rates are by transition-state theory, from each named method's energies on r²SCAN+rVV10's structures, with a value for each temperature. The spread is the range of the methods' logarithms. rev-vdW-DF2 and optB88-vdW are close kin, so their agreement shows little. Gases are ideal, with their translation, rigid rotation, symmetry number and spin. Calculated vibrations are r²SCAN+rVV10's harmonic ones, of the whole molecule and of the surface's light atoms that it engages. A small imaginary one counts as real, and any under 50 cm⁻¹ is raised to that. Every site is taken to cover 0.2 nm², to match the calculated one, to ignore its neighbours and to trap each molecule that strikes it while it's empty. Desorption follows from that by detailed balance. “At once” marks a constant over kT/h, about 10¹³ s⁻¹, where this theory fails and no spread is given. A reaction's rate is how fast an unreacted site is converted for good, if that were its only reaction. A product can fall back until its by-product leaves, or until a further step uses it up, which is assumed to take a second. Only the time that a site spends unreacted is counted, so a rate can exceed that step's. The rate includes the wait for a molecule, so it can't exceed the collisions, and methods that all reach that limit may still differ on the barrier. Tunnelling, other conformers and a weakly bound molecule's free gliding are left out, so the spread isn't the whole error. These are single steps on an ideal face, and not rates of growth.", "celsius": [150, 250, 350, 450], "gas_pressure_Pa": 10, "log10_collisions_with_a_site_per_second": [4.3, 4.2, 4.2, 4.1], "the_whole_molecule": {"vibrations": "calculated", "entropy_of_adsorption_J_per_mol_K_at_250_C_and_1_bar": -208, "desorption": {"log10_prefactor_per_second_at_250_C": 18.8, "arrhenius_activation_energy_eV_at_250_C": {"r²SCAN+rVV10": 0.84, "rev-vdW-DF2": 0.78, "optB88-vdW": 1.06, "HSE06-D3(BJ)": 0.86, "ωB97M-V": 0.82}, "log10_rate_constant_per_second": {"r²SCAN+rVV10": [8.9, 10.8, 12.1, 13.0], "rev-vdW-DF2": [9.5, 11.3, 12.5, "at once"], "optB88-vdW": [6.2, 8.7, 10.3, 11.4], "HSE06-D3(BJ)": [8.6, 10.5, 11.9, 12.8], "ωB97M-V": [9.1, 11.0, 12.2, 13.1], "spread": [3.3, 2.6, 2.2, null]}}, "log10_share_of_sites_taken_if_it_did_not_react": {"r²SCAN+rVV10": [-4.6, -6.6, -7.9, -8.8], "rev-vdW-DF2": [-5.2, -7.1, -8.3, -9.2], "optB88-vdW": [-2.0, -4.4, -6.1, -7.3], "HSE06-D3(BJ)": [-4.3, -6.3, -7.7, -8.7], "ωB97M-V": [-4.8, -6.8, -8.0, -9.0], "spread": [3.2, 2.7, 2.2, 1.9]}}, "reactions": [{"equation": "O–H* + SiMe₂(C₂H₄CF₃)(NMe₂) → O–SiMe₂(C₂H₄CF₃)* + HNMe₂", "vibrations": "calculated", "over_its_transition_state_from_the_bound_molecule": {"log10_prefactor_per_second_at_250_C": 11.3, "arrhenius_activation_energy_eV_at_250_C": {"r²SCAN+rVV10": 0.55, "rev-vdW-DF2": 0.55, "optB88-vdW": 0.48, "HSE06-D3(BJ)": 0.61, "ωB97M-V": 0.5}, "log10_rate_constant_per_second": {"r²SCAN+rVV10": [4.7, 6.0, 6.8, 7.5], "rev-vdW-DF2": [4.8, 6.1, 6.9, 7.5], "optB88-vdW": [5.6, 6.7, 7.4, 7.9], "HSE06-D3(BJ)": [4.0, 5.4, 6.4, 7.0], "ωB97M-V": [5.4, 6.5, 7.3, 7.8], "spread": [1.6, 1.3, 1.0, 0.9]}}, "log10_reverse_rate_constant_per_second": {"r²SCAN+rVV10": [-3.9, -1.3, 0.5, 1.8], "rev-vdW-DF2": [-2.7, -0.3, 1.3, 2.5], "optB88-vdW": [-3.5, -0.9, 0.8, 2.1], "HSE06-D3(BJ)": [-5.0, -2.2, -0.2, 1.2], "ωB97M-V": [-4.1, -1.4, 0.4, 1.8], "spread": [2.3, 1.9, 1.5, 1.3]}, "desorption_of_its_by_product": {"log10_prefactor_per_second_at_250_C": 15.3, "arrhenius_activation_energy_eV_at_250_C": {"r²SCAN+rVV10": 0.24, "optB88-vdW": 0.35, "HSE06-D3(BJ)": 0.26, "ωB97M-V": 0.26}, "log10_rate_constant_per_second": {"r²SCAN+rVV10": [12.4, 13.0, "at once", "at once"], "rev-vdW-DF2": [12.7, "at once", "at once", "at once"], "optB88-vdW": [11.2, 12.0, 12.5, 12.9], "HSE06-D3(BJ)": [12.2, 12.8, "at once", "at once"], "ωB97M-V": [12.2, 12.8, "at once", "at once"], "spread": [1.5, null, null, null]}}, "log10_chance_that_a_colliding_molecule_reacts_before_it_leaves": {"r²SCAN+rVV10": [-4.2, -4.8, -5.2, -5.5], "rev-vdW-DF2": [-4.7, -5.2, -5.6, -5.8], "optB88-vdW": [-0.8, -2.0, -2.9, -3.5], "HSE06-D3(BJ)": [-4.5, -5.1, -5.5, -5.7], "ωB97M-V": [-3.7, -4.5, -4.9, -5.3], "spread": [3.9, 3.2, 2.7, 2.3]}, "log10_rate_per_site_per_second": {"r²SCAN+rVV10": [0.1, -0.6, -1.1, -1.4], "rev-vdW-DF2": [-0.4, -1.0, -1.4, -1.7], "optB88-vdW": [3.5, 2.2, 1.3, 0.6], "HSE06-D3(BJ)": [-0.3, -0.9, -1.3, -1.6], "ωB97M-V": [0.5, -0.2, -0.8, -1.1], "spread": [3.9, 3.2, 2.7, 2.3]}}]}, "run_times": ["placing of the adsorbate's starts, by geometry alone: 5 s on 4 vCPUs (Intel Xeon).", "relaxations with a learned potential, and not DFT, 2 runs (137 atoms): 2 to 67 s each on one shared H100.", "anneals by molecular dynamics, and relaxations with a learned potential, and not DFT, 2 runs (127 to 137 atoms): 44 to 69 s each on one shared H100.", "search for poses with the learned potential PET-MAD-S 1.6.0 and D3 (137 atoms): 2,669 s on 16 vCPUs (AMD EPYC).", "r²SCAN+rVV10 relaxation, with the learned potential PET-MAD choosing the steps, 11 runs (109 to 137 atoms): 41 to 293 s each on 16 vCPUs (AMD EPYC, Intel Xeon).", "r²SCAN+rVV10 single point, with a search for lower electronic states, 8 runs (109 to 137 atoms): 57 to 196 s each on 16 vCPUs (AMD EPYC, Intel Xeon).", "r²SCAN+rVV10 relaxation of a molecule in the DFT code, with the learned potential PET-MAD choosing the steps (28 atoms): 38 s on 16 vCPUs (AMD EPYC).", "r²SCAN+rVV10 single point of a molecule in the DFT code, with a search for lower electronic states (28 atoms): 46 s on 16 vCPUs (AMD EPYC).", "search for the step's paths with the learned potential PET-MAD and D3(BJ) (137 atoms): 3,368 s on 16 vCPUs (AMD EPYC).", "first guesses at the step's saddles with the learned potential PET-MAD and D3(BJ) (137 atoms): 397 s on 16 vCPUs (Intel Xeon).", "searches for saddles and their ends with a learned potential, and not DFT, 3 runs (137 atoms): 39 to 81 s each on one shared H100.", "turning groups about their bonds, with no energies: 3 s on 4 vCPUs (AMD EPYC).", "checks of the proposed structures with the learned potential PET-MAD and D3(BJ) (137 atoms): 246 s on 8 vCPUs (AMD EPYC).", "r²SCAN+rVV10 search for saddles and their ends in the DFT code, with the learned potential PET-MAD choosing the steps (137 atoms): 2,713 s on 32 vCPUs (Intel Xeon).", "r²SCAN+rVV10 relaxation of a molecule in the DFT code, with the learned potential PET-MAD choosing the steps (10 atoms): 44 s on 8 vCPUs (Intel Xeon).", "r²SCAN+rVV10 single point of a molecule in the DFT code, with a search for lower electronic states (10 atoms): 83 s on 8 vCPUs (Intel Xeon).", "rev-vdW-DF2 single point of a molecule in the DFT code, with a search for lower electronic states (28 atoms): 48 s on 16 vCPUs (Intel Xeon).", "optB88-vdW single point of a molecule in the DFT code, with a search for lower electronic states (28 atoms): 66 s on 16 vCPUs (AMD EPYC).", "HSE06-D3(BJ) single point of a molecule in the DFT code, with a search for lower electronic states (28 atoms): 56 s on 16 vCPUs (AMD EPYC).", "ωB97M-V single point of a molecule in the DFT code, with a search for lower electronic states (28 atoms): 111 s on 16 vCPUs (AMD EPYC).", "rev-vdW-DF2 single point of a molecule in the DFT code, with a search for lower electronic states (10 atoms): 55 s on 8 vCPUs (Intel Xeon).", "optB88-vdW single point of a molecule in the DFT code, with a search for lower electronic states (10 atoms): 60 s on 8 vCPUs (Intel Xeon).", "HSE06-D3(BJ) single point of a molecule in the DFT code, with a search for lower electronic states (10 atoms): 65 s on 8 vCPUs (Intel Xeon).", "ωB97M-V single point of a molecule in the DFT code, with a search for lower electronic states (10 atoms): 153 s on 8 vCPUs (Intel Xeon).", "rev-vdW-DF2 single point, with a search for lower electronic states, 2 runs (109 to 137 atoms): 62 to 115 s each on 16 vCPUs (Intel Xeon).", "optB88-vdW single point, with a search for lower electronic states, 2 runs (109 to 137 atoms): 55 to 136 s each on 16 vCPUs (AMD EPYC, Intel Xeon).", "HSE06-D3(BJ) single point, with a search for lower electronic states (109 atoms): 15 s on one H100.", "ωB97M-V single point, with a search for lower electronic states (109 atoms): 29 s on one H200.", "rev-vdW-DF2 single points on 4 structures in the DFT code, with a search for lower electronic states (137 atoms): 228 s on 16 vCPUs (AMD EPYC).", "optB88-vdW single points on 4 structures in the DFT code, with a search for lower electronic states (137 atoms): 429 s on 16 vCPUs (Intel Xeon).", "HSE06-D3(BJ) single points on 4 structures in the DFT code, with a search for lower electronic states (137 atoms): 880 s on 16 vCPUs (AMD EPYC).", "ωB97M-V single points on 4 structures in the DFT code, with a search for lower electronic states (137 atoms): 2,425 s on 16 vCPUs (AMD EPYC).", "r²SCAN+rVV10 force constants by finite differences in the DFT code, 14 runs (28 to 137 atoms): 85 to 2,826 s each on 16 vCPUs (AMD EPYC, Intel Xeon).", "HSE06-D3(BJ) single point, with a search for lower electronic states (137 atoms): 275 s on 16 vCPUs (AMD EPYC).", "ωB97M-V single point, with a search for lower electronic states (137 atoms): 644 s on 16 vCPUs (AMD EPYC).", "r²SCAN+rVV10 force constants by finite differences in the DFT code (10 atoms): 1,183 s on 8 vCPUs (Intel Xeon)."]}